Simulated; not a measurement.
{"formula": "GaAs", "space_group": "F-43m", "property": "band gap", "method": {"name": "HSE06, without phonons or spin–orbit coupling, but for the values that name the coupling", "program": "dft", "known_error": "In our tests on 150 semiconductors to which it gave 1 to 4 eV, HSE06 missed the measured gap by 0.3 eV on average, and was up to about 1 eV too narrow in ionic ones."}, "notes": ["The change that spin–orbit coupling makes to the gap is from HSE06 made self-consistent with it.", "In our tests on 16 gaps under 4 eV, HSE06 with the coupling was 0.2 eV narrower than measured on average, and it can be 1 eV narrower in an ionic crystal."], "values": {"band_gap_eV": 1.36, "gap_type": "direct", "valence_top_at": "Γ", "conduction_bottom_at": "Γ", "least_direct_gap_eV": 1.36, "band_gap_with_spin_orbit_eV": 1.24, "least_direct_gap_with_spin_orbit_eV": 1.24}, "measured": ["The measured band gap is 1.52 eV, extrapolated to 0 K, taken here to be of the form with space group F-43m (quoted by Wei, thesis, 2011).", "A measured gap includes the effects of vibrations and of spin–orbit coupling, which usually narrow it, and an optical one is lower again by the exciton's binding. Where the gap is indirect, a value that isn't said to be direct or indirect may be the lowest direct gap.", "Measured: band gap 1.43 eV (bulk).", "Measured: band gap 1.4 eV (zincblende).", "Measured: band gap 1.4 eV (cubic, 298 K).", "Measured: band gap 1.42 eV (zincblende, 298 K).", "Measured: band gap 1.42 eV (sphalerite, 298 K)."], "structure": {"cell": {"a": 5.666}, "sites": [["Ga", "4a", 0, 0, 0], ["As", "4c", 0.25, 0.25, 0.25]], "relaxed_in": "r²SCAN", "starting_structure": "a measured one from the Crystallography Open Database"}, "ground_state": {"method": "r²SCAN", "program": "dft", "energy_above_hull_meV_per_atom": 0, "band_gap_eV": 0.96, "magnetic_order": "none"}, "run_times": {"this_property": ["HSE06 single point with band energies (2 atoms, 7×7×7 k-mesh, bands at 1 k-point): 28 s on 16 vCPUs (Intel Xeon).", "r²SCAN+SOC single point with band energies (2 atoms, 6×6×6 k-mesh, with a search for the band edges): 9 s on 4 vCPUs (Intel Xeon).", "HSE06+SOC single point (2 atoms, 7×7×7 k-mesh): 33 s on 16 vCPUs (Intel Xeon).", "Together these used 17 vCPU-minutes."]}}